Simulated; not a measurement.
{"formula": "Sr2Pd12Ga7", "space_group": "P-6", "property": "Bader charges", "method": {"name": "r²SCAN, with Bader's analysis of the density", "program": "our DFT code", "known_error": "In our tests on over 100 crystals, our DFT code's and VASP's mean charges of an element differed by 0.01 e in the median, and by about 0.3 e at most, in perchlorates, where our DFT code's match a calculation with all the electrons."}, "notes": ["Sites are numbered by element in the order of the structure's list, and are given only where an element's atoms differ by 0.05 e or more.", "A Bader charge is not an oxidation state: in a salt it's usually smaller, and in an alloy it also counts how the atoms share the space.", "Our own script averages the atoms' charges, and gives any maximum of the density on a bond between two like atoms of a non-metal or metalloid to those atoms.", "Electrons between the atoms, as in an electride, count as an atom's unless the density has a maximum there."], "values": {"mean_charges_e": {"Sr": 1.41, "Pd": -0.49, "Ga": 0.44}, "charges_of_unlike_sites_e": {"Pd1": -0.63, "Pd2": -0.47, "Pd3": -0.54, "Pd4": -0.33, "Ga1": 0.62, "Ga2": 0.41, "Ga3": 0.42}, "mean_basin_volumes_Å3": {"Sr": 17.7, "Pd": 18.8, "Ga": 13.7}}, "structure": {"cell": {"a": 10.106, "c": 4.034}, "sites": [["Sr", "1a", 0, 0, 0], ["Sr", "1d", "1/3", "2/3", 0.5], ["Pd", "3j", 0.1242, 0.3936, 0], ["Pd", "3j", 0.3873, 0.1972, 0], ["Pd", "3k", 0.036, 0.7597, 0.5], ["Pd", "3k", 0.5539, 0.1275, 0.5], ["Ga", "1e", "2/3", "1/3", 0], ["Ga", "3j", 0.0464, 0.5977, 0], ["Ga", "3k", 0.2699, 0.0286, 0.5]], "relaxed_in": "r²SCAN", "starting_structure": "a calculated one from the Alexandria database"}, "ground_state": {"method": "r²SCAN", "program": "our DFT code", "energy_above_hull_meV_per_atom": 35, "magnetic_order": "none"}, "run_times": {"this_property": ["Our DFT code, r²SCAN single point with Bader charges (21 atoms, 300 k-points): 40 s on 16 vCPUs (Intel Xeon)."]}}